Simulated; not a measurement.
{"formula": "Ba3Sb2Se7", "space_group": "C2/c", "property": "effective masses", "method": {"name": "r²SCAN+rVV10 without spin–orbit coupling or phonons, as the bare bands' conductivity masses, averaged over each edge's carriers at 300 K", "program": "The DFT code and BoltzTraP2 26.3.1", "known_error": "We have no test on bands as narrow as its holes', whose masses depend strongly on the functional, and whose real carriers often hop as small polarons, while in our tests the electrons' masses of 12 semiconductors were 8% off HSE06's."}, "notes": ["A carrier's mass is the harmonic mean over directions.", "The distance to the next band is the least at one k-point, among the states within 0.1 eV of the edge.", "Spin–orbit coupling on its heavy atoms can change the masses markedly.", "Spin–orbit coupling splits a degenerate valence top, and can make the holes' density-of-states mass lighter.", "Coordinates of k are in the reciprocal axes of the conventional cell.", "The remaining notes are on the crystal's structure and ground state.", "The gap in r²SCAN+rVV10 is typically 20 to 30% too narrow, by our tests."], "caution": "Some of these results are doubtful; see the notes after them.", "structure": {"cell": {"a": 18.955, "b": 12.715, "c": 13.597, "beta": 109.9}, "sites": [["Ba", "8f", 0.099, 0.0055, 0.1721], ["Ba", "8f", 0.1038, 0.4969, 0.174], ["Ba", "8f", 0.1323, 0.2523, 0.4442], ["Sb", "8f", 0.0848, 0.2723, 0.9037], ["Sb", "8f", 0.2341, 0.0281, 0.9916], ["Se", "8f", 0.051, 0.253, 0.1823], ["Se", "8f", 0.0547, 0.2501, 0.632], ["Se", "8f", 0.0812, 0.4801, 0.9109], ["Se", "8f", 0.0852, 0.012, 0.9137], ["Se", "8f", 0.15, 0.2511, 0.1123], ["Se", "8f", 0.2466, 0.1045, 0.6389], ["Se", "8f", 0.2491, 0.1064, 0.3593]], "relaxed_in": "r²SCAN+rVV10", "starting_structure": "a calculated one from the Materials Project"}, "values": {"electron_mass_mₑ": 1.5, "electron_masses_by_direction_mₑ": {"along b": 1.4, "at 17° from c": 1.4, "at 17° from the normal to the bc plane": 1.8}, "electron_density_of_states_mass_mₑ": 1.8, "effective_density_of_conduction_states_at_300_K_per_cm3": 6.2e+19, "conduction_bottom_at": "near k = (0.27, 0, −0.31)", "distance_to_the_next_conduction_band_eV": 0.0, "hole_mass_mₑ": 4.4, "hole_masses_by_direction_mₑ": {"along b": 3.5, "at 10° from the normal to the ab plane": 3.5, "at 10° from a": 8.5}, "hole_density_of_states_mass_mₑ": 6.0, "effective_density_of_valence_states_at_300_K_per_cm3": 3.7e+20, "valence_top_at": "zone-boundary point k = (0, 0, 0.5)", "distance_to_the_next_valence_band_eV": 0.0}, "ground_state": {"method": "r²SCAN+rVV10", "program": "dft", "energy_above_hull_meV_per_atom": 0, "magnetic_order": "none"}, "notes_on_the_results": {"notes": ["Two bands meet at the valence top, to within 5 meV.", "A check of the slopes at some points suggests that the interpolation makes the holes about 8% too heavy."]}, "run_times": {"this_property": ["r²SCAN+rVV10 single point with band energies, 6 runs (48 atoms, 9 k-points): from 19 s (bands at 2 k-points) to 8.2 min (bands at 320 k-points) on 16 vCPUs (AMD EPYC), summing to 26 min.", "BoltzTraP2, band interpolation and Boltzmann transport (48 atoms, 16 bands, 368 irreducible k-points): 5 s on 4 vCPUs (AMD EPYC).", "Together these used 7.0 vCPU-hours."]}}